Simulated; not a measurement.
{"formula": "Cu3VTe4", "space_group": "P-43m", "property": "point defect", "of": {"defect": "Sm on Cu's site"}, "method": {"name": "HSE06 supercell at one k-point, with the atoms held where r²SCAN+rVV10 left them after a search in PBEsol, and corrected for its size, with the 4f electrons of Sm held in the core, as many as Sm³⁺ has", "program": "VASP 6.6.1, with our DFT code for the band gap and the permittivities, and pydefect 0.10.1 for the correction", "known_error": "This sort of defect wasn't checked systematically, but donors' levels deeper than 0.1 eV were 0.3 eV from measured ones on average, and anion vacancies' 0.5 eV; any level at which the 4f shell of Sm gains or loses an electron is missing, and so is any charge that needs one."}, "notes": ["Charges from +2 to −2 were calculated, in a supercell of 48 atoms whose images lie 10.1 Å apart. There, at one mean-value k-point, away from Γ, VASP relaxed 24 defect structures with PBEsol, and then, with r²SCAN+rVV10, the best at each charge that the defect held. A relaxation stops, often at its first step in the second functional, once it is predicted to gain under 4 meV more in the first or 8 meV in the second, and that gain is counted. One that runs out of steps may have up to 50 meV left. The size correction (after Kumagai and Oba) uses a static permittivity of 11.4.", "Each charge's spin was chosen at a k-point that splits degenerate levels, and in PBEsol unless another came close there, so a higher one may be the true one. Only the nearest neighbours are listed, so longer bonds may be left out.", "The remaining notes are on the crystal's structure and ground state.", "r²SCAN+rVV10 puts Cu's and Ag's filled d levels too high, so such a compound's gap is typically 0.6 to 1.1 eV too narrow, and can close."], "caution": "Some of these results are doubtful; see the notes after them.", "structure": {"cell": {"a": 5.846}, "sites": [["Cu", "3c", 0, 0.5, 0.5], ["V", "1b", 0.5, 0.5, 0.5], ["Te", "4e", 0.2467, 0.2467, 0.2467]], "relaxed_in": "r²SCAN+rVV10", "starting_structure": "a calculated one from the Materials Project"}, "values": {"host_band_gap_eV": 1.1, "stable_charges": null, "transition_levels": [{"charges": "+1/0", "above_valence_band_eV": null, "below_conduction_band_eV": null}, {"charges": "0/-1", "above_valence_band_eV": null, "below_conduction_band_eV": null}]}, "ground_state": {"method": "r²SCAN+rVV10", "program": "our DFT code", "energy_above_hull_meV_per_atom": 0, "magnetic_order": "none"}, "notes_on_the_results": {"notes": ["VASP then ran HSE06 on four of the defect's structures and on the perfect cell, with the atoms held. Those are the states that were stable in r²SCAN or might become so, and the hybrid hasn't tested any other charge. The valence-band top is the perfect cell's highest level, moved by r²SCAN's step from its k-point to the true top, and the gap of 1.1 eV is HSE06's by our DFT code. These values leave out spin–orbit coupling, which narrows the ground state's gap by 0.09 eV.", "As the Fermi level rises through the gap, the defect's charge seems to go from +1 to 0, then −1. (+1/0) isn't settled, and came out 0.20 eV above the valence-band top and 0.89 eV below the conduction-band bottom. (0/−1) isn't settled, and came out 0.47 eV above the valence-band top and 0.62 eV below the conduction-band bottom.", "Counting from the valence-band top, the study from r²SCAN+rVV10's energies, in the same gap, has (+2/+1) at 0.13 eV; (+1/0) at 0.58 eV; (0/−1) at 0.83 eV.", "At a charge of +1, with one unpaired electron and 61% of the atoms' spin on five V, it has 6 Te at 2.93 to 3.56 Å, 1 V at 3.09 Å and 2 Cu at 3.18 to 3.21 Å, where Cu had 4 Te at 2.54 Å and 2 V at 2.92 Å (of which 1 V is now 3.92 Å away), and lies 1.7 Å off the site, and one Te atom has moved 0.9 Å away from the defect's site. At a charge of 0, with two unpaired electrons and 71% of the atoms' spin on six V, it has 6 Te at 2.91 to 3.47 Å, 1 V at 3.13 Å and 2 Cu at 3.27 Å, where Cu had 4 Te at 2.54 Å and 2 V at 2.92 Å (of which 1 V is now 3.80 Å away), and lies 1.5 Å off the site, and one Te atom has moved 1.0 Å away from the defect's site. At a charge of −1, with three unpaired electrons and 71% of the atoms' spin on five V, it has 6 Te at 2.94 to 3.52 Å, 1 V at 3.09 Å and 2 Cu at 3.22 Å, where Cu had 4 Te at 2.54 Å and 2 V at 2.92 Å (of which 1 V is now 3.86 Å away), and lies 1.6 Å off the site, and one Te atom has moved 1.0 Å away from the defect's site.", "At a charge of +1, 0 and −1 the host's own atoms have taken moments in the hybrid, which the runs without spin lack. That can make it far too stable, so these levels and energies can't be trusted. The 4f electrons of Sm are held in the core, so any band edge, level or trapping that they would bring is left out."]}, "run_times": {"this_property": ["Our DFT code, r²SCAN single point, 2 runs (8 atoms): 5 s (54 k-points) and 9 s (256 k-points) on 4 vCPUs (Intel Xeon).", "Our DFT code, r²SCAN single point with band energies (8 atoms, 108 k-points, bands at 51 k-points): 8 s on 16 vCPUs (Intel Xeon).", "Our DFT code, r²SCAN single point with band energies, 2 runs (8 atoms): 7 s (108 k-points, bands at 44 k-points) and 7 s (5×5×5 k-mesh, bands at 4 k-points) on 4 vCPUs.", "Our DFT code, HSE06 single point with band energies (8 atoms, 5×5×5 k-mesh, bands at 4 k-points): 96 s on 16 vCPUs (AMD EPYC).", "Our DFT code, HSE06 single point (8 atoms, 5×5×5 k-mesh): 23 s on 16 vCPUs (AMD EPYC).", "Our DFT code, r²SCAN DFPT Γ-point phonons, permittivity and Born charges with their ground state (8 atoms, 108 k-points, further k-points of its own for the field's response): 1.8 min on 4 vCPUs (Intel Xeon 6975P-C).", "pydefect, finite-size charge corrections, 23 runs: 2 to 3 s each on 4 vCPUs, summing to 55 s.", "Its runs, timed or not, include those on the perfect crystal, and the semilocal search for the defect's structures."]}}